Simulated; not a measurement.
{"formula": "Cs2SrGeBr6", "space_group": "Fm-3m", "property": "spin–orbit splittings at the band edges", "method": {"name": "r²SCAN with spin–orbit coupling", "program": "dft", "known_error": "In our tests on 11 semiconductors with no atom heavier than tellurium, r²SCAN's split-off energies were typically 5% under the measured ones (in Carrier and Wei, arXiv:cond-mat/0403409), while its gaps are usually too narrow, and its spin splittings have had only one test against measurement (Sakano et al., arXiv:1205.3005)."}, "notes": ["The bands, and so the gap, were made self-consistent with spin–orbit coupling, with no atom moved.", "The crystal has an inversion, which with time reversal keeps every level twofold, so no band's spins are split.", "The remaining notes are on the crystal's structure and ground state.", "The gap of a halide in r²SCAN+rVV10 is typically 25 to 35% too narrow, by our tests."], "structure": {"cell": {"a": 11.431}, "sites": [["Cs", "8c", 0.25, 0.25, 0.25], ["Sr", "4a", 0, 0, 0], ["Ge", "4b", 0.5, 0.5, 0.5], ["Br", "24e", 0.2586, 0, 0]], "relaxed_in": "r²SCAN+rVV10", "starting_structure": "a calculated one from the Alexandria database"}, "values": {"r²SCAN_gap_without_the_coupling_eV": 3.55, "r²SCAN_gap_with_the_coupling_eV": 3.52, "valence_top_at": "L", "conduction_bottom_at": "L", "valence_spin_splitting_meV": 0, "valence_spin_splitting_coefficient_α_eV_Å": 0, "conduction_spin_splitting_meV": 0, "conduction_spin_splitting_coefficient_α_eV_Å": 0}, "ground_state": {"method": "r²SCAN+rVV10", "program": "dft", "energy_above_hull_meV_per_atom": 47, "magnetic_order": "none"}, "notes_on_the_results": {"notes": ["Without the coupling, neither edge is a threefold level that lies clear of the other bands, so no split-off energy is given."]}, "run_times": {"this_property": ["r²SCAN single point, 2 runs (10 atoms): 8 s (5×5×5 k-mesh) and 10 s (3×3×3 k-mesh) on 4 vCPUs.", "r²SCAN single point with band energies, 2 runs (10 atoms, 3×3×3 k-mesh): 8 s (bands at 12 k-points) and 17 s (bands at 22 k-points) on 4 vCPUs.", "r²SCAN+SOC single point with band energies (10 atoms, 3×3×3 k-mesh, with a search for the band edges over many further k-points): 11 s on 16 vCPUs (Intel Xeon).", "Together these used 5.8 vCPU-minutes."]}}